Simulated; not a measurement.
{"formula": "Mn2Pd9Au", "space_group": "P4/mmm", "property": "Mössbauer parameters", "of": {"nucleus": "197Au"}, "method": {"name": "r²SCAN", "program": "dft", "known_error": "Those of linear gold(I) were 11 to 38% too small, and those of square-planar gold(III) up to 1.9 mm/s off, most of all where the measured one is near zero. These runs use the DFT code's usual PAW data, as the ground state did."}, "notes": ["The hyperfine field rests on the calculated magnetic order, leaves out its orbital and dipolar parts, which can be as large, and isn't given as a value. It has hardly been tested at this nucleus, and may be several times off.", "Spin–orbit coupling is left out, which can move the gradients at and beside Au. In our tests it moved some heavy elements' by next to nothing, and Bi's in Bi₂Se₃ by over half.", "The gradients are those of the magnetic state, whose order, uneven filling of the orbitals or slight distortion can give a site a gradient or an asymmetry that the structure's symmetry forbids.", "The remaining notes are on the crystal's structure and ground state.", "r²SCAN can give a metal moments that are too large, or that the real one lacks, and can choose the wrong order."], "values": {"sites": {"Au": {"isomer_shift_mm_per_s": null, "quadrupole_splitting_mm_per_s": 0.18, "Vzz_1e21_V_per_m2": 1.73, "asymmetry": 0, "Vzz_axis": "along c", "contact_hyperfine_field_T": null}}}, "structure": {"cell": {"a": 3.918, "c": 11.801}, "sites": [["Mn", "2g", 0, 0, 0.335], ["Pd", "1c", 0.5, 0.5, 0], ["Pd", "2e", 0, 0.5, 0.5], ["Pd", "2h", 0.5, 0.5, 0.3363], ["Pd", "4i", 0, 0.5, 0.1722], ["Au", "1a", 0, 0, 0]], "relaxed_in": "r²SCAN", "starting_structure": "a calculated one from the Alexandria database"}, "ground_state": {"method": "r²SCAN", "program": "dft", "energy_above_hull_meV_per_atom": 5, "magnetic_order": "antiferromagnetic"}, "notes_on_the_results": {"notes": ["The parameters are for atoms at rest. Velocities are for the γ ray of 77.3 keV. The splitting has the sign of eQVzz, for the ground level's tabulated quadrupole moment Q of +547 mb (Stone, IAEA, INDC(NDS)-0833, 2021).", "At Au the isomer shift comes out as +1.24 mm/s.", "At Au the calculation gives a contact hyperfine field of zero.", "By Löwdin's projections in the DFT code, Au's d orbitals hold 9.71 electrons, and dxy + dx²−y² − (dxz + dyz)/2 − dz² is 0.00, with z along the axis of Vzz. These counts move charge from anions to cations, so they compare only between sites with like neighbours, and to about 0.03 electron. A positive imbalance makes Vzz more positive, but uneven p orbitals, which aren't counted, often outweigh it.", "The isomer shift is against a source in Pt, from the density at the nucleus by a straight line that is fitted to the measured shifts of 12 sites. It misses those by nearly a fifth of their range, so the shift isn't given as a value."]}, "run_times": {"this_property": ["r²SCAN single point with electric field gradients (24 atoms, 512 k-points, spin-polarised): 2.0 min on 16 vCPUs (Intel Xeon).", "r²SCAN single point with electric field gradients on a coarser k-mesh as a check (24 atoms, 324 k-points, spin-polarised): 3.1 min on 16 vCPUs (Intel Xeon).", "r²SCAN single point (24 atoms, 324 k-points, spin-polarised): 86 s on 16 vCPUs (AMD EPYC).", "Together these used 1.7 vCPU-hours."]}}